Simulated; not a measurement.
{"step": "Al(CH3CH(CH2)CH3)(CH3)* → Al(CH3CH(CH2)CH3)* + CH3*", "abbreviations": {"CH3CH(CH2)CH3": "isobutyl, C4H9"}, "face": "Al₃Ti(110)", "about": "Part of a network of reactions for the thermal atomic layer deposition of Al3Ti on itself. The slab was cut from the crystal at rev-vdW-DF2's lattice (a = 3.833, c = 8.610 Å), and is 8.1 Å thick, with its lowest 57% of atoms held and Al outermost. In rev-vdW-DF2 it had the lowest surface energy of 23 endings of 9 low-index faces that aren't polar, each in its smallest cell, at chemical potentials midway between those of the film's equilibria with its two neighbouring solids. In rev-vdW-DF2's tests of this slab with Cl, CO and an adatom, a finer k-mesh than the energies' moved an energy of adsorption by up to 0.03 eV (1.9%), a wider cell (where the site was the same) by 0.007 eV (0.5%), and more held layers by 0.07 eV (4.5%), where the percentages are of those energies' mean size.", "method": "Plane-wave PAW DFT in our DFT code. rev-vdW-DF2 made the structures and vibrations, from starts that learned potentials proposed, and r²SCAN+rVV10, optB88-vdW and RPBE are single points on those structures. optB88-vdW is close kin to rev-vdW-DF2, so their agreement shows little, and RPBE has no dispersion, so it binds large fragments too weakly. A star marks what is adsorbed. Each fragment is alone in its cell on a clean face, where a film that grows is crowded and rough. Energies are electronic, with no zero-point energy unless they say so. The slab is Al66Ti18, with its lowest 48 atoms held, in a cell of 1.40 nm² by 27.5 Å, with a dipole correction. Its k-mesh is 2×2 shifted for structures and 3×3 shifted for energies, which are extrapolated from a Gaussian smearing of 0.2 eV. Each energy had a search for lower electronic states. rev-vdW-DF2's also tested for a magnet, and the other methods have spin only where it found one. Wavenumbers are with the slab held still, so by the reduced mass the stretch of a bond to one of its atoms is too low, by up to about half where that atom is much the lighter. Reactants and products are each at their lowest found, and apart, from runs that aren't among those timed here. Atoms count as bonded within 1.22 times the sum of their covalent radii plus 0.1 Å, and hollows of different stacking aren't told apart.", "search": "The learned potential PET-MAD began 18 scans and 40 guesses with the bonds half made, and refined the lowest, which it also tried at 24 other places. Another learned potential climbed from 32 copies of the lowest tops. DFT tried 5 of the lowest paths, and a lower one may exist. Moves between sites and conformers are taken to be faster than the step. One calculator jumped between all these structures, which is the likely cause of any warning on its trajectory's energy.", "known_errors": ["Against 15 barriers of small molecules on Ru, Rh, Ir and NiAl, derived from measurements (three are those of functionals that match molecular beams, one of them RPBE), the mean absolute error was 0.41 eV (46% of the mean size) in rev-vdW-DF2, 0.50 (55%) in r²SCAN+rVV10, 0.35 (39%) in optB88-vdW and 0.16 (18%) in RPBE. On average rev-vdW-DF2 put the 7 from the gas 0.56 eV (77%) too low, the 5 splittings on the surface 0.29 eV (31%) too low and the 3 recombinations 0.28 eV (22%) too high. In rev-vdW-DF2, 29 differences between them of over 0.2 eV (0.87 on average) were 58% off, and 86% had the right sign. So rev-vdW-DF2 missed our pass mark (0.2 eV and 25%, with differences under 50% off and 85% right in sign). RPBE met it. Trends between faces are barely tested. No measured case had a halogen, a precursor or a large ligand, or was on Mo or a silicide.", "In all 26 whole reactions that were checked against tabulated enthalpies (of metal halides, carbonyls and RuO₄), all four methods put the way from the gaseous precursor to the film too far uphill, by a mean 1.6 to 1.9 eV a molecule (47% to 57% of the mean size). Their spread doesn't show this error, and how it's shared among the steps is unknown.", "A random 162 steps were searched again on PET-MAD alone, about three times as hard and from another seed. In rev-vdW-DF2 its top was over 0.1 eV lower (about 14% of a typical barrier) in 24, and that much higher in 11. Only 10 of the lower ones were converged saddles that lead to the products, and those were at most 0.5 eV lower.", "As a test of the program alone, VASP made r²SCAN+rVV10 single points on the same structures for 1099 steps of smaller fragments without spin. Its barriers differed from our DFT code's by a mean 0.004 eV (0.6% of their mean size), and by at most 0.03."], "outcome": "On the lowest proposed path DFT found no saddle, and its start relaxed straight to the products. The top is no stationary point: DFT relaxed it with its reacting coordinates held where PET-MAD's path was highest, and with springs on any other bond within the adsorbate that was about to part.", "top_above_the_reactants_eV": {"rev-vdW-DF2": 0.05, "r²SCAN+rVV10": 0.02, "optB88-vdW": 0.07, "RPBE": 0.17, "range": "0.15 eV, of values near zero (0.05 eV without RPBE)"}, "reaction_energy_eV": {"rev-vdW-DF2": 0.04, "r²SCAN+rVV10": 0.07, "optB88-vdW": 0.05, "RPBE": -0.04, "range": "0.11 eV, of values near zero (0.03 eV without RPBE)", "signs": "differ, but only by RPBE's"}, "rates": {"about": "By transition-state theory, at kT/h over the highest in free energy of the top and the two sides, with no tunnelling, diffusion or count of equivalent paths. Where two fragments meet, a constant is per site, and is to be multiplied by both coverages. The adsorbate's atoms vibrate harmonically on a rigid slab, with imaginary modes and those under 50 cm⁻¹ raised to that, which understates the entropy of what is loosely bound.", "°C": [200, 300, 400], "forward": {"rev-vdW-DF2_zero_point_change_to_the_top_eV": 0.0, "rev-vdW-DF2_prefactor_over_the_top_at_300_°C_per_s": "1.2e+12", "log10_rate_constant_per_s": {"rev-vdW-DF2": [11.5, 11.6, 11.7], "r²SCAN+rVV10": [11.8, 11.9, 11.9], "optB88-vdW": [11.3, 11.4, 11.5], "RPBE": [10.3, 10.6, 10.8], "range": [1.5, 1.3, 1.1], "range_without_RPBE": [0.5, 0.5, 0.4]}}, "backward": {"rev-vdW-DF2_zero_point_change_to_the_top_eV": 0.01, "rev-vdW-DF2_prefactor_over_the_top_at_300_°C_per_s": "2.6e+11", "log10_rate_constant_per_s": {"rev-vdW-DF2": [11.1, 11.2, 11.2], "r²SCAN+rVV10": [11.7, 11.7, 11.6], "optB88-vdW": [11.0, 11.1, 11.1], "RPBE": [9.1, 9.5, 9.8], "range": [2.6, 2.2, 1.8], "range_without_RPBE": [0.7, 0.6, 0.5]}}}, "in_rev-vdW-DF2": {"apart": {"Al(CH3CH(CH2)CH3)(CH3)*": "Al to 4 Al and 1 Ti", "Al(CH3CH(CH2)CH3)*": "Al to 4 Al and 1 Ti", "CH3*": "C to 1 Al"}, "along_the_path": {"top": {"eV_against_the_top_on_the_structures_mesh": 0.0, "parting_Al1–C15_Å": 2.6, "bonded": "Al to 4 Al and 1 Ti; C to 1 Al"}, "after": {"eV_against_the_top_on_the_structures_mesh": -0.11, "parting_Al1–C15_Å": 3.28, "bonded": "Al to 4 Al and 1 Ti; C to 1 Al"}}, "at_the_top": {"bonds_to_the_slab_Å": {"Al1–Ti(s)": [2.62], "Al1–Al(s)": [2.75, 2.84, 2.98, 3.03], "C15–Al(s)": [2.07]}, "own_bonds_Å": {"Al1–C2": 2.0, "C2–C5": 1.54, "C5–C7": 1.53, "C5–C11": 1.53}, "bader_charge_e": -0.7, "bader_charges_e": {"Al1": 0.8, "C2": -0.67, "C5": 0.09, "C7": 0.02, "C11": 0.01, "C15": -0.79}, "work_function_eV": {"clean": 4.3, "with_it": 4.04}, "d_band_centre_of_the_bonded_atoms_when_clean_eV": 1.23, "largest_move_of_a_slab_atom_Å": 0.23, "wavenumbers_cm-1": "37i 43 57 70 90 100 111 155 177 200 229 262 298 346 369 411 478 547 570 614 657 787 896 940 943 995 1007 1152 1160 1170 1182 1288 1315 1343 1360 1379 1391 1402 1424 1435 1444 1451 2876 2895 2896 2907 2914 2943 2965 2976 2978 2993 3004 3020", "structure_Å": "Al1 0.00 0.00 1.34; C2 0.41 0.66 3.18; H3 0.49 1.76 3.06; H4 -0.48 0.50 3.80; C5 1.67 0.16 3.91; H6 1.70 0.66 4.90; C7 1.64 -1.35 4.17; H8 1.66 -1.92 3.22; H9 2.52 -1.66 4.76; H10 0.74 -1.65 4.73; C11 2.95 0.54 3.16; H12 3.85 0.21 3.70; H13 3.02 1.63 3.02; H14 2.97 0.07 2.16; C15 -1.53 -1.87 2.28; H16 -1.93 -2.88 2.47; H17 -2.31 -1.16 2.61; H18 -0.67 -1.78 2.95; Ti(s) 0.02 0.12 -1.28; Al(s) -1.42 -2.08 0.22; Al(s) 1.39 2.30 -0.07; Al(s) 1.40 -2.05 -0.05; Al(s) -1.38 2.27 -0.02"}}, "notes": ["In r²SCAN+rVV10 the top lies below the reactants or the products, so the barrier is only the rise to the higher of those."], "run_times": ["a search for a fragment's poses with the learned potential PET-MAD (102 atoms): 635 s on 16 vCPUs (AMD EPYC).", "a search for a step's saddles with the learned potential PET-MAD (102 atoms): 1,266 s on 16 vCPUs (Intel Xeon).", "rev-vdW-DF2 search for a saddle and its ends in our DFT code, with the learned potential PET-MAD choosing the steps, 2 runs (102 atoms): 449 to 813 s each on 16 vCPUs (AMD EPYC).", "rev-vdW-DF2 relaxation of a slab in our DFT code (84 atoms): 22 s on 16 vCPUs (AMD EPYC).", "rev-vdW-DF2 single point on a slab in our DFT code, with a search for lower electronic states, 3 runs (84 to 102 atoms): 15 to 266 s each on 16 vCPUs (AMD EPYC).", "r²SCAN+rVV10 single point on a slab in our DFT code, with a search for lower electronic states, 2 runs (84 to 102 atoms): 85 to 120 s each on 16 vCPUs (AMD EPYC).", "optB88-vdW single point on a slab in our DFT code, with a search for lower electronic states, 2 runs (84 to 102 atoms): 29 to 170 s each on 16 vCPUs (AMD EPYC, Intel Xeon).", "RPBE single point on a slab in our DFT code, with a search for lower electronic states, 2 runs (84 to 102 atoms): 21 to 96 s each on 16 vCPUs (AMD EPYC, Intel Xeon).", "searches for saddles and their ends with a learned potential, and not DFT (102 atoms): 39 s on one shared H100.", "rev-vdW-DF2 force constants of an adsorbate by finite differences in our DFT code, 3 runs (102 atoms): 457 to 695 s each on 16 vCPUs (AMD EPYC, Intel Xeon)."]}